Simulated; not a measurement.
{"formula": "SiC", "space_group": "R3m", "property": "Raman spectrum", "method": {"name": "harmonic modes at Γ, from force constants, Born charges and Raman tensors by perturbation theory in r²SCAN, with Placzek's formula for a powder's areas at 532 nm and 300 K, off resonance", "program": "The DFT code, with our own scripts for the modes, their symmetries and their areas", "known_error": "In our tests on 40 insulators, half of 110 measured Raman lines were met within 1.4%, and nine in ten within 7%; the line of largest area was the one that is measured strongest in 8 of 10 crystals (whose spectra we took from memory), and no efficiency was set against a measured one."}, "notes": ["Strongest means of largest area. Widths aren't calculated, and a narrow line may stand taller.", "Only a few kinds of bond are examined in naming a mode's motion, so it may also stretch others.", "Stability away from Γ wasn't calculated.", "The remaining notes are on the crystal's structure and ground state.", "The gap in r²SCAN is typically 20 to 30% too narrow, by our tests."], "caution": "Some of these results are doubtful; see the notes after them.", "values": {"lines_allowed_by_symmetry": 30, "strongest_line_cm-1": 792, "strongest_line_percent_of_area": 31, "strongest_line_efficiency_1e-9_per_cm_per_sr": 45, "total_efficiency_1e-9_per_cm_per_sr": 140, "lines": [{"frequency_cm-1": 115, "symmetry": "E", "area_percent_of_strongest": "<1", "kinetic_energy_and_motion": "Si 71%, C 29%"}, {"frequency_cm-1": 117, "symmetry": "E", "area_percent_of_strongest": 15, "kinetic_energy_and_motion": "Si 71%, C 29%"}, {"frequency_cm-1": 204, "symmetry": "E", "area_percent_of_strongest": 1, "kinetic_energy_and_motion": "Si 73%, C 27%"}, {"frequency_cm-1": 204, "symmetry": "E", "area_percent_of_strongest": "<1", "kinetic_energy_and_motion": "Si 73%, C 27%"}, {"frequency_cm-1": 217, "symmetry": "A1", "area_percent_of_strongest": "<1", "kinetic_energy_and_motion": "Si 71%, C 29%"}, {"frequency_cm-1": 217, "symmetry": "A1", "area_percent_of_strongest": "<1", "kinetic_energy_and_motion": "Si 71%, C 29%"}, {"frequency_cm-1": 254, "symmetry": "E", "area_percent_of_strongest": 1, "kinetic_energy_and_motion": "Si 74%, C 26%"}, {"frequency_cm-1": 256, "symmetry": "E", "area_percent_of_strongest": 3, "kinetic_energy_and_motion": "Si 74%, C 26%"}, {"frequency_cm-1": 272, "symmetry": "E", "area_percent_of_strongest": "<1", "kinetic_energy_and_motion": "Si 75%, C 25%"}, {"frequency_cm-1": 409, "symmetry": "A1", "area_percent_of_strongest": "<1", "kinetic_energy_and_motion": "Si 76%, C 24%"}, {"frequency_cm-1": 409, "symmetry": "A1", "area_percent_of_strongest": "<1", "kinetic_energy_and_motion": "Si 76%, C 24%"}, {"frequency_cm-1": 553, "symmetry": "A1", "area_percent_of_strongest": 1, "kinetic_energy_and_motion": "Si 87%"}, {"frequency_cm-1": 557, "symmetry": "A1", "area_percent_of_strongest": "<1", "kinetic_energy_and_motion": "Si 87%"}, {"frequency_cm-1": 618, "symmetry": "A1", "area_percent_of_strongest": "<1", "kinetic_energy_and_motion": "Si 100%"}, {"frequency_cm-1": 769, "symmetry": "E", "area_percent_of_strongest": 21, "kinetic_energy_and_motion": "C 74%, Si 26%; stretches Si–C"}, {"frequency_cm-1": 771, "symmetry": "E", "area_percent_of_strongest": "<1", "kinetic_energy_and_motion": "C 74%, Si 26%; stretches Si–C"}, {"frequency_cm-1": 776, "symmetry": "E", "area_percent_of_strongest": 3, "kinetic_energy_and_motion": "C 74%, Si 26%; stretches Si–C"}, {"frequency_cm-1": 784, "symmetry": "E", "area_percent_of_strongest": 17, "kinetic_energy_and_motion": "C 73%, Si 27%; stretches Si–C"}, {"frequency_cm-1": 784, "symmetry": "E", "area_percent_of_strongest": "<1", "kinetic_energy_and_motion": "C 73%, Si 27%; stretches Si–C"}, {"frequency_cm-1": 792, "symmetry": "A1", "area_percent_of_strongest": 100, "kinetic_energy_and_motion": "C 70%, Si 30%; stretches Si–C"}, {"frequency_cm-1": 795, "symmetry": "E", "area_percent_of_strongest": 19, "kinetic_energy_and_motion": "C 71%, Si 29%; stretches Si–C"}, {"frequency_cm-1": 795, "symmetry": "E", "area_percent_of_strongest": 58, "kinetic_energy_and_motion": "C 71%, Si 29%; stretches Si–C"}, {"frequency_cm-1": 800, "symmetry": "E", "area_percent_of_strongest": 71, "kinetic_energy_and_motion": "C 70%, Si 30%; stretches Si–C"}, {"frequency_cm-1": 844, "symmetry": "A1", "area_percent_of_strongest": "<1", "kinetic_energy_and_motion": "C 100%; stretches Si–C"}, {"frequency_cm-1": 875, "symmetry": "A1", "area_percent_of_strongest": "<1", "kinetic_energy_and_motion": "C 87%; stretches Si–C"}, {"frequency_cm-1": 877, "symmetry": "A1", "area_percent_of_strongest": "<1", "kinetic_energy_and_motion": "C 87%; stretches Si–C"}, {"frequency_cm-1": 927, "symmetry": "A1", "area_percent_of_strongest": 1, "kinetic_energy_and_motion": "C 76%, Si 24%; stretches Si–C"}, {"frequency_cm-1": 927, "symmetry": "A1", "area_percent_of_strongest": "<1", "kinetic_energy_and_motion": "C 76%, Si 24%; stretches Si–C"}, {"frequency_cm-1": 960, "symmetry": "A1", "area_percent_of_strongest": 2, "kinetic_energy_and_motion": "C 71%, Si 29%; stretches Si–C"}, {"frequency_cm-1": 964, "symmetry": "A1", "area_percent_of_strongest": 2, "kinetic_energy_and_motion": "C 71%, Si 29%; stretches Si–C"}], "optical_modes_by_where_symmetry_allows_them": {"Raman and infrared": "15A1 + 15E"}, "mean_electronic_permittivity": 6.59}, "measured": ["Measured on SiC (phase not stated): electronic permittivity 6.7 (approximate).", "Measured on SiC (3C, F-43m): electronic permittivity 6.52 (index squared extrapolated to zero photon energy, refractive index extrapolation).", "Measured on SiC (zincblende, F-43m): electronic permittivity 6.48."], "structure": {"cell": {"a": 3.079, "c": 60.41}, "sites": [["Si", "3a", 0, 0, 0], ["Si", "3a", 0, 0, 0.0834], ["Si", "3a", 0, 0, 0.2083], ["Si", "3a", 0, 0, 0.2917], ["Si", "3a", 0, 0, 0.4584], ["Si", "3a", 0, 0, 0.5833], ["Si", "3a", 0, 0, 0.7084], ["Si", "3a", 0, 0, 0.8333], ["C", "3a", 0, 0, 0.0312], ["C", "3a", 0, 0, 0.1146], ["C", "3a", 0, 0, 0.2395], ["C", "3a", 0, 0, 0.3229], ["C", "3a", 0, 0, 0.4896], ["C", "3a", 0, 0, 0.6147], ["C", "3a", 0, 0, 0.7397], ["C", "3a", 0, 0, 0.8646]], "relaxed_in": "r²SCAN", "starting_structure": "a measured one from the Crystallography Open Database"}, "ground_state": {"method": "r²SCAN", "program": "dft", "energy_above_hull_meV_per_atom": 0, "magnetic_order": "none"}, "notes_on_the_results": {"notes": ["The line at 800 cm⁻¹ is 71% as strong as the strongest, so the calculation's error could make them change places.", "In the vibration at 792 cm⁻¹, with the largest move of an atom taken as 0.1 Å, the first-order changes of length include −0.05 to +0.14 Å for Si–C (1.88 to 1.89 Å long).", "For the three strongest lines, the sites with at least 15% of the kinetic energy are: none in the A1 line at 792 cm⁻¹; none in the E line at 800 cm⁻¹; C1 (18%) and C4 (16%) in the E line at 795 cm⁻¹. An element's sites are numbered in the structure's order.", "Polar modes are given at their transverse frequencies, with only the Raman area that is scattered within about 15 cm⁻¹ of those. Their longitudinal and oblique waves scatter at other frequencies, up to 978 cm⁻¹, and are left out of the lines, the total and the shares."]}, "run_times": {"this_property": ["r²SCAN DFPT Γ-point phonons, permittivity and Born charges with their ground state (16 atoms, 64 k-points, further k-points of its own for the field's response): 25 s on 16 vCPUs (AMD EPYC).", "r²SCAN DFPT Raman tensors and χ⁽²⁾ with their ground state (16 atoms, 25 k-points, 675-point k-mesh for the density and further k-points of its own for the field's response): 85 s on 16 vCPUs (AMD EPYC).", "Together these used 29 vCPU-minutes."]}}